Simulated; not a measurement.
{"formula": "NiRhIO6", "space_group": "P-31c", "property": "band gap", "method": {"name": "HSE06, without phonons or spin–orbit coupling, but for the values that name the coupling", "program": "dft", "known_error": "In our tests on 44 magnetic insulators of 3d metals, HSE06 missed the measured gap, mostly an edge of absorption, by 0.7 eV on average, and was usually too wide."}, "notes": ["HSE06's band edges were sought on its k-mesh, at points where the ground state's bands lie at or near their edges, and where its own levels pointed to a narrower gap. So a place that symmetry doesn't fix is usually taken from those bands, and is only rough.", "Excitations within a partly filled d shell can absorb light far below this gap.", "That is with the moments along c, and is only an estimate, since a magnet's band edges may be other states in the two methods.", "Coordinates of k are in the reciprocal axes of the conventional cell.", "The remaining notes are on the crystal's structure and ground state.", "r²SCAN can choose the wrong magnetic order, or give one to a crystal that really has none."], "structure": {"cell": {"a": 5.083, "c": 8.747}, "sites": [["Ni", "2b", 0, 0, 0], ["Rh", "2c", "1/3", "2/3", 0.25], ["I", "2d", "2/3", "1/3", 0.25], ["O", "12i", 0.0142, 0.3554, 0.6297]], "relaxed_in": "r²SCAN", "starting_structure": "a calculated one from the Alexandria database"}, "values": {"band_gap_eV": 2.62, "gap_type": "indirect", "valence_top_at": "near k = (0.53, −0.1, 0.24)", "conduction_bottom_at": "Γ", "least_direct_gap_eV": 3.02, "least_direct_gap_at": "Γ", "band_gap_with_spin_orbit_eV": 2.62}, "ground_state": {"method": "r²SCAN", "program": "dft", "energy_above_hull_meV_per_atom": 71, "band_gap_eV": 1.4, "band_gap_with_spin_orbit_eV": 1.39, "magnetic_order": "antiferromagnetic"}, "notes_on_the_results": {"notes": ["Spin–orbit coupling doesn't change the gap in r²SCAN on this structure, and so is taken not to change HSE06's."]}, "run_times": {"this_property": ["HSE06 single point with band energies (18 atoms, 48 k-points, bands at 5 k-points, spin-polarised): 65 s on 16 vCPUs (Intel Xeon)."]}}